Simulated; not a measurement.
{"formula": "La2Nb3Si4", "space_group": "P2_1/c", "property": "electric field gradients and quadrupole couplings", "method": {"name": "r²SCAN", "program": "dft", "known_error": "In our tests on 74 crystals, 83 quadrupole couplings of various elements lay typically 10% from the measured ones, and within 25% four times in five, though small ones can be far off."}, "notes": ["The gradients are for atoms at rest. Vzz is the tensor's principal value of largest size. A coupling is the size of eQVzz/h, for the isotope's tabulated quadrupole moment Q (Stone, IAEA, INDC(NDS)-0833, 2021). A site's number counts its element's sites in the structure's order."], "caution": "Some of these results are doubtful; see the notes after them.", "structure": {"cell": {"a": 7.234, "b": 7.231, "c": 7.101, "beta": 108.73}, "sites": [["La", "4e", 0.3187, 0.1642, 0.4361], ["Nb", "2a", 0, 0, 0], ["Nb", "4e", 0.2349, 0.6735, 0.2503], ["Si", "4e", 0.0024, 0.1261, 0.6271], ["Si", "4e", 0.4049, 0.5451, 0.6185]], "relaxed_in": "r²SCAN", "starting_structure": "a calculated one from the Alexandria database"}, "values": {"sites": {"La": {"Vzz_1e21_V_per_m2": 14.1, "asymmetry": 0.52, "isotope": "139La", "quadrupole_coupling_size_MHz": 70.5, "highest_NQR_line_MHz": 14.7}, "Nb1": {"Vzz_1e21_V_per_m2": 4.89, "asymmetry": 0.8, "Vzz_axis": "at 58° to its shortest bond (to Si)", "isotope": "93Nb", "quadrupole_coupling_size_MHz": 37.9, "highest_NQR_line_MHz": 5.97}, "Nb2": {"Vzz_1e21_V_per_m2": 2.1, "asymmetry": 0.26, "Vzz_axis": "at 33° to its shortest bond (to Si)", "isotope": "93Nb", "quadrupole_coupling_size_MHz": 16.2, "highest_NQR_line_MHz": 2.69}, "Si1": {"Vzz_1e21_V_per_m2": 2.69, "asymmetry": 0.41}, "Si2": {"Vzz_1e21_V_per_m2": 2.5, "asymmetry": 0.19}}}, "ground_state": {"method": "r²SCAN", "program": "dft", "energy_above_hull_meV_per_atom": 61, "magnetic_order": "none"}, "notes_on_the_results": {"notes": ["By Löwdin's projections, Nb1's d orbitals hold 4.24 electrons, and dxy + dx²−y² − (dxz + dyz)/2 − dz² is +0.02, with z along the axis of Vzz; Nb2's d orbitals hold 4.36 electrons, and dxy + dx²−y² − (dxz + dyz)/2 − dz² is 0.00, with z along the axis of Vzz. These counts move charge from anions to cations, so they compare only between sites with like neighbours, and to about 0.03 electron. A positive imbalance makes Vzz more positive, but uneven p orbitals, which aren't counted, often outweigh it.", "At La, Si1 and Si2, a coarser mesh of k-points may change the gradient by up to a quarter, or by 0.04 × 10²¹ V/m² where it is small."]}, "run_times": {"this_property": ["r²SCAN single point with electric field gradients, 2 runs (18 atoms): 21 s (280 k-points) and 32 s (560 k-points) on 16 vCPUs (AMD EPYC).", "r²SCAN single point (18 atoms, 280 k-points): 31 s on 16 vCPUs (AMD EPYC).", "Together these used 22 vCPU-minutes."]}}